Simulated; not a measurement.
{"step": "SiCl2(CH3)2* → SiCl(CH3)2* + Cl*", "face": "Cu(111)", "about": "Part of a network of reactions for the thermal atomic layer deposition of Cu on itself. The slab was cut from the crystal at rev-vdW-DF2's lattice (a = 3.608 Å), and is 6.2 Å thick, with its lowest 50% of atoms held. In rev-vdW-DF2's tests of this slab with Cl, CO and an adatom, a finer k-mesh than the energies' moved an energy of adsorption by up to 0.02 eV (1.4%), a wider cell (where the site was the same) by 0.03 eV (2.2%), and more held layers by 0.04 eV (3.0%), where the percentages are of those energies' mean size.", "method": "Plane-wave PAW DFT in our DFT code. rev-vdW-DF2 made the structures and vibrations, from starts that learned potentials proposed, and r²SCAN+rVV10, optB88-vdW and RPBE are single points on those structures. optB88-vdW is close kin to rev-vdW-DF2, so their agreement shows little, and RPBE has no dispersion, so it binds large fragments too weakly. A star marks what is adsorbed. Each fragment is alone in its cell on a clean face, where a film that grows is crowded and rough. Energies are electronic, with no zero-point energy unless they say so. The slab is Cu64, with its lowest 32 atoms held, in a cell of 0.90 nm² by 25 Å, with a dipole correction. Its k-mesh is 2×2 shifted for structures and 4×4 shifted for energies, which are extrapolated from a Gaussian smearing of 0.2 eV. Each energy had a search for lower electronic states. rev-vdW-DF2's also tested for a magnet, and the other methods have spin only where it found one. Wavenumbers are with the slab held still, so by the reduced mass the stretch of a bond to one of its atoms is too low, by up to about half where that atom is much the lighter. Reactants and products are each at their lowest found, and apart, from runs that aren't among those timed here. For a metal complex that any cycle doses, a whole silane, H2, O2, O3 and N2O, that is only among the forms in which it lands from the gas. Free molecules and solids were relaxed in rev-vdW-DF2 too, in cells and meshes of their own, and each method has one cutoff for them and the slab. Atoms count as bonded within 1.22 times the sum of their covalent radii plus 0.1 Å, and hollows of different stacking aren't told apart.", "search": "The learned potential PET-MAD began 18 scans and 40 guesses with the bonds half made, and refined the lowest, which it also tried at 24 other places. Another learned potential climbed from 32 copies of the lowest tops. DFT tried 4 of the lowest paths, and a lower one may exist. Moves between sites and conformers are taken to be faster than the step. One calculator jumped between all these structures, which is the likely cause of any warning on its trajectory's energy.", "known_errors": ["Against 15 barriers of small molecules on Ru, Rh, Ir and NiAl, derived from measurements (three are those of functionals that match molecular beams, one of them RPBE), the mean absolute error was 0.41 eV (46% of the mean size) in rev-vdW-DF2, 0.50 (55%) in r²SCAN+rVV10, 0.35 (39%) in optB88-vdW and 0.16 (18%) in RPBE. On average rev-vdW-DF2 put the 7 from the gas 0.56 eV (77%) too low, the 5 splittings on the surface 0.29 eV (31%) too low and the 3 recombinations 0.28 eV (22%) too high. In rev-vdW-DF2, 29 differences between them of over 0.2 eV (0.87 on average) were 58% off, and 86% had the right sign. So rev-vdW-DF2 missed our pass mark (0.2 eV and 25%, with differences under 50% off and 85% right in sign). RPBE met it. Trends between faces are barely tested. No measured case had a halogen, a precursor or a large ligand, or was on Mo or a silicide.", "A random 162 steps were searched again on PET-MAD alone, about three times as hard and from another seed. In rev-vdW-DF2 its top was over 0.1 eV lower (about 14% of a typical barrier) in 24, and that much higher in 11. Only 10 of the lower ones were converged saddles that lead to the products, and those were at most 0.5 eV lower.", "As a test of the program alone, VASP made r²SCAN+rVV10 single points on the same structures for 1099 steps of smaller fragments without spin. Its barriers differed from our DFT code's by a mean 0.004 eV (0.6% of their mean size), and by at most 0.03."], "outcome": "The top is a saddle that was converged on DFT's forces, with a negative curvature along its mode. DFT relaxations from its two sides gave the structures before and after it. Those could stop at 0.05 eV/Å, so either may be a shelf and no true minimum.", "top_above_the_reactants_eV": {"rev-vdW-DF2": 0.89, "r²SCAN+rVV10": 0.85, "optB88-vdW": 0.92, "RPBE": 1.35, "range": "0.50 eV, 50% of their mean size (0.07 eV without RPBE)"}, "top_above_the_free_molecule_eV": {"rev-vdW-DF2": 0.47, "r²SCAN+rVV10": 0.3, "optB88-vdW": 0.39, "RPBE": 1.66, "range": "1.36 eV, 193% of their mean size (0.17 eV without RPBE)", "signs": "agree"}, "reaction_energy_eV": {"rev-vdW-DF2": -0.33, "r²SCAN+rVV10": -0.67, "optB88-vdW": -0.24, "RPBE": 0.26, "range": "0.93 eV, 248% of their mean size (0.43 eV without RPBE)", "signs": "differ, but only by RPBE's"}, "rates": {"about": "By transition-state theory, at kT/h over the highest in free energy of the top and the two sides, with no tunnelling, diffusion or count of equivalent paths. Where two fragments meet, a constant is per site, and is to be multiplied by both coverages. The adsorbate's atoms vibrate harmonically on a rigid slab, with imaginary modes and those under 50 cm⁻¹ raised to that, which understates the entropy of what is loosely bound.", "°C": [200, 300, 400], "forward": {"rev-vdW-DF2_zero_point_change_to_the_top_eV": -0.02, "rev-vdW-DF2_prefactor_over_the_top_at_300_°C_per_s": "1.9e+12", "log10_rate_constant_per_s": {"rev-vdW-DF2": [3.0, 4.6, 5.8], "r²SCAN+rVV10": [3.3, 4.9, 6.0], "optB88-vdW": [2.6, 4.3, 5.5], "RPBE": [-2.0, 0.5, 2.3], "range": [5.3, 4.4, 3.7], "range_without_RPBE": [0.7, 0.6, 0.5]}}, "backward": {"rev-vdW-DF2_zero_point_change_to_the_top_eV": 0.01, "rev-vdW-DF2_prefactor_over_the_top_at_300_°C_per_s": "4.8e+12", "log10_rate_constant_per_s": {"rev-vdW-DF2": [-0.4, 1.9, 3.5], "r²SCAN+rVV10": [-3.6, -0.8, 1.2], "optB88-vdW": [0.2, 2.4, 3.9], "RPBE": [0.9, 3.0, 4.4], "range": [4.5, 3.8, 3.2], "range_without_RPBE": [3.8, 3.2, 2.7]}}, "from_the_gas": {"about": "Of an ideal gas that is trapped at every collision, and then either leaves or takes this step, on 15 sites a nm².", "collisions_per_site_and_s_at_10_Pa": [7100.0, 6500.0, 6000.0], "log10_chance_per_collision": {"rev-vdW-DF2": [-9.1, -8.0, -7.3], "r²SCAN+rVV10": [-7.3, -6.5, -6.0], "optB88-vdW": [-8.2, -7.3, -6.7], "RPBE": [-21.7, -18.5, -16.2], "range": [14.4, 12.0, 10.2], "range_without_RPBE": [1.8, 1.5, 1.3]}}}, "in_rev-vdW-DF2": {"apart": {"SiCl2(CH3)2*": "no bond to the slab", "SiCl(CH3)2*": "Si to 2 Cu; Cl to 1 Cu", "Cl*": "Cl to 3 Cu"}, "along_the_path": {"before": {"eV_against_the_top_on_the_structures_mesh": -0.85, "parting_Si5–Cl11_Å": 2.08, "bonded": "no bond to the slab"}, "top": {"eV_against_the_top_on_the_structures_mesh": 0.0, "parting_Si5–Cl11_Å": 2.22, "bonded": "Cl to 1 Cu (×2)"}, "after": {"eV_against_the_top_on_the_structures_mesh": -1.18, "parting_Si5–Cl11_Å": 3.85, "bonded": "Si to 3 Cu; Cl to 1 Cu; Cl to 3 Cu"}}, "at_the_top": {"bonds_to_the_slab_Å": {"Cl10–Cu(s)": [2.5], "Cl11–Cu(s)": [2.48]}, "own_bonds_Å": {"C1–Si5": 1.88, "Si5–C6": 1.87, "Si5–Cl10": 2.22, "Si5–Cl11": 2.22}, "bader_charge_e": -0.17, "bader_charges_e": {"C1": -0.7, "Si5": 2.45, "C6": -0.73, "Cl10": -0.68, "Cl11": -0.68}, "work_function_eV": {"clean": 5.02, "with_it": 4.2}, "d_band_centre_of_the_bonded_atoms_when_clean_eV": -2.44, "largest_move_of_a_slab_atom_Å": 0.06, "wavenumbers_cm-1": "142i 23 26 31 45 77 90 134 178 192 208 214 272 296 360 628 693 763 771 812 817 1232 1241 1385 1389 1398 1406 2926 2943 3006 3027 3029 3029", "structure_Å": "C1 0.00 0.00 4.53; H2 0.89 -0.59 4.26; H3 0.33 0.87 5.11; H4 -0.66 -0.63 5.14; Si5 -0.90 0.57 2.99; C6 -2.45 1.57 3.31; H7 -3.35 1.00 3.04; H8 -2.45 2.51 2.74; H9 -2.48 1.81 4.39; Cl10 0.62 2.11 2.48; Cl11 -1.63 -1.47 2.49; Cu(s) 0.58 2.68 0.05; Cu(s) -1.97 -1.75 0.05"}}, "notes": ["SiCl2(CH3)2* is taken as it lands from the gas, with no full bond from its Si to the slab. A form with one may be much lower, and may be the one in which it lands on another face.", "In RPBE the reactant lies above the free molecule at this structure, so that method's rates here mean little."], "run_times": ["a search for a fragment's poses with the learned potential PET-MAD (75 atoms): 516 s on 16 vCPUs (AMD EPYC).", "a search for a step's saddles with the learned potential PET-MAD (75 atoms): 1,465 s on 16 vCPUs (AMD EPYC).", "rev-vdW-DF2 search for a saddle and its ends in our DFT code, with the learned potential PET-MAD choosing the steps, 2 runs (75 atoms): 692 to 1,377 s each on 16 vCPUs (AMD EPYC, Intel Xeon).", "rev-vdW-DF2 relaxation of a slab in our DFT code (64 atoms): 33 s on 16 vCPUs (AMD EPYC).", "rev-vdW-DF2 single point on a slab in our DFT code, with a search for lower electronic states, 3 runs (64 to 75 atoms): 22 to 893 s each on 16 vCPUs (AMD EPYC, Intel Xeon).", "r²SCAN+rVV10 single point on a slab in our DFT code, with a search for lower electronic states, 2 runs (64 to 75 atoms): 210 to 224 s each on 16 vCPUs (AMD EPYC).", "optB88-vdW single point on a slab in our DFT code, with a search for lower electronic states, 2 runs (64 to 75 atoms): 73 to 159 s each on 16 vCPUs (Intel Xeon).", "RPBE single point on a slab in our DFT code, with a search for lower electronic states, 2 runs (64 to 75 atoms): 50 to 113 s each on 16 vCPUs (AMD EPYC, Intel Xeon).", "searches for saddles and their ends with a learned potential, and not DFT (75 atoms): 17 s on one shared H100.", "rev-vdW-DF2 force constants of an adsorbate by finite differences in our DFT code, 2 runs (75 atoms): 411 to 704 s each on 16 vCPUs (AMD EPYC)."]}